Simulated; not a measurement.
{"material": "P6/mmm TaB₂(10-11) on P6₃/mmc WB₂(0001)", "family": "joints between two conductors", "design": {"substrate": "WB2", "film": "TaB2", "fit": 1}, "method": "One abrupt interface between two stoichiometric slabs in vacuum, at 0 K, with the film strained to the substrate. Indices are on the axes of each space group's standard setting. Each crystal was relaxed beforehand in r²SCAN+rVV10 in VASP. The learned potential PET-MAD ranked its faces and endings, and with D3 chose the arrangement, and but for magnetic metals and some other magnets set the film's thinning and inner displacements and each slab's far face, which DFT holds as they are. r²SCAN+rVV10 in our DFT code (PAW, 480 eV, dipole correction) relaxed up to 6 Å on each side of the interface, and the same atoms of each slab alone, for up to three pairs of endings. The values are those of the pair with the highest work of separation less the cost of its two cuts, which is the potential's less what the bare slabs gain in DFT.", "check_against_measurements": {"summary": "The works were compared with published values for 30 pairs. The 6 pairs of solid elements, whose values rest on estimated surface energies, were 0.27 J/m² off (root mean square), but the 24 of a metal on a carbide, nitride or boride, mostly measured as liquid drops and then raised by 28% (the median by which the solid metals' calculated surface energies exceed their liquids' measured surface tensions), were 1.3 J/m² too high on average, and their differences hardly beat predicting none (1.15 against 1.26 J/m²). The work functions of 41 faces, nearly all of elements, were 0.31 eV off, and 0.11 eV too low on average. Works between other compounds, and the distance, are unchecked. About a fifth of the library was added after this comparison: most of its magnets, ordered alloys and semimetals, every crystal of over 24 atoms, and those with Pr, Nd or a noble gas.", "properties": {"work of separation": {"bar": "missed, with an error in a change of 1.18 J/m², against a bar of 0.45 and 1.44 for predicting no change", "least_change_taken_as_resolved": "1.45 J/m²"}, "contact potential": {"bar": "missed, with an error in a change of 0.41 eV, against a bar of 0.30 and 0.82 for predicting no change", "least_change_taken_as_resolved": "0.45 eV"}}}, "warnings": ["Nothing tests how far the two crystals would react in time, or whether this interface could be grown. Other faces, endings or oxygen contents can give very different values."], "substrate": {"formula": "WB2", "space_group": "P6_3/mmc", "lattice_lengths_A": [3.006, 3.006, 13.93], "face": "(0001)", "cells_in_the_ending": 1, "outer_planes_before_relaxing": "W, B at 1.6 Å, B at 2.2 Å", "on_the_relaxed_bare_face": "each element's outermost atom lies at a depth of 0.0 Å for W and 1.5 Å for B", "bare_work_function_eV": 4.92}, "film": {"formula": "TaB2", "space_group": "P6/mmm", "lattice_lengths_A": [3.082, 3.082, 3.31], "face": "(10-11)", "cells_in_the_ending": 1, "outer_planes_before_relaxing": "B, Ta at 0.3 Å, B at 0.7 Å, B at 2.1 Å", "on_the_relaxed_bare_face": "each element's outermost atom lies at a depth of 0.0 Å for B and 0.4 Å for Ta", "note": "The lattice lengths are the unstrained crystal's, and the bare levels the strained film's.", "bare_work_function_eV": 4.51}, "fit": "3 cells of TaB₂(10-11) on 5 of WB₂(0001), with [1-210] along [11-20], in 39.1 Å² and 114 atoms; the film is strained by +2.0% and −2.5% in the plane and +0.5% along its normal", "values": {"work_of_separation_J_per_m2": 4.62, "shortest_distance_across_A": 2.19, "contact_potential_eV": -0.41}, "standard_errors": {}, "definitions": {"work_of_separation_J_per_m2": "The energy to part the interface into two relaxed slabs, with the film still strained.", "shortest_distance_across_A": "The shortest distance between an atom of the substrate and one of the film.", "contact_potential_eV": "The film's work function less the substrate's, on the bare faces that join."}, "search": ["the learned potential PET-MAD, with D3's dispersion, relaxed 32 placings of 2 pairs of endings, and has a work of separation of 5.54 J/m² for this one", "WB₂ ends, before relaxing and in one cell of its face, in W, B at 1.6 Å, B at 2.2 Å", "TaB₂ ends, before relaxing and in one cell of its face, in B, Ta at 0.3 Å, B at 0.7 Å, B at 2.1 Å"], "other_endings": [], "bonding": "shortest distance across 2.19 Å (B–W, the film's atom first); contacts within 1.17 times their covalent radii and 0.7 Å of both atoms' shortest: B–W 23.0 per nm² at 2.19–2.77 Å, Ta–W 10.2 per nm² at 2.69–2.85 Å", "structure": {"cell_A": [[3.006, 0.0, 0.0], [-1.503, 13.016, 0.0], [0.0, 0.0, 38.4]], "symbols": "B B W B B W B B W B B W B B W B B W B B W B B W B B W B B W B B W B B W B B W B B W B B W B B W B B W B B W B B W B B W B Ta B B Ta B B Ta B B Ta B B Ta B B Ta B B Ta B B Ta B B Ta B B Ta B B Ta B B Ta B B Ta B B Ta B B Ta B B Ta B B Ta B B Ta B", "substrate_atoms": 60, "positions_from_the_learned_potential_A": [[-1.5, 13.01, 6.53], [0.0, 1.73, 6.52], [1.51, 0.87, 8.1], [0.0, 1.73, 9.68], [1.5, 0.86, 10.33], [0.0, 1.74, 11.89], [0.0, 0.0, 13.49], [1.5, 0.87, 13.49], [-0.0, 1.74, 15.07], [1.5, 0.87, 16.65], [-0.0, 1.75, 17.32], [1.5, 0.83, 18.82], [1.5, 2.6, 6.53], [1.5, 4.34, 6.52], [0.0, 3.47, 8.1], [1.5, 4.34, 9.68], [0.0, 3.47, 10.33], [1.5, 4.34, 11.89], [1.5, 2.6, 13.49], [0.0, 3.47, 13.49], [1.5, 4.33, 15.07], [-0.0, 3.47, 16.66], [1.5, 4.34, 17.32], [-0.0, 3.54, 18.88], [0.0, 5.2, 6.53], [0.0, 6.94, 6.52], [1.51, 6.08, 8.1], [0.0, 6.94, 9.68], [1.5, 6.07, 10.33], [0.0, 6.94, 11.89], [0.0, 5.21, 13.49], [1.5, 6.07, 13.49], [-0.0, 6.94, 15.03], [1.5, 6.06, 16.59], [-0.0, 6.92, 17.23], [1.5, 6.2, 18.74], [1.5, 7.81, 6.53], [1.5, 9.54, 6.52], [0.0, 8.68, 8.1], [1.5, 9.54, 9.68], [0.0, 8.67, 10.33], [1.5, 9.54, 11.89], [1.5, 7.81, 13.49], [0.0, 8.68, 13.49], [1.5, 9.56, 15.08], [-0.0, 8.69, 16.62], [1.5, 9.55, 17.33], [-0.0, 8.57, 18.79], [0.0, 10.41, 6.53], [0.0, 12.15, 6.52], [1.51, 11.28, 8.1], [0.0, 12.15, 9.68], [1.5, 11.28, 10.33], [0.0, 12.15, 11.89], [0.0, 10.41, 13.49], [1.5, 11.28, 13.49], [-0.0, 12.14, 15.1], [1.5, 11.27, 16.7], [-0.0, 12.12, 17.36], [1.5, 11.27, 18.98], [-0.0, 2.96, 31.88], [1.5, 1.16, 31.48], [1.5, 3.62, 31.51], [1.5, 4.74, 29.83], [-0.0, 2.89, 29.49], [-0.0, 5.33, 29.15], [1.5, 2.15, 27.76], [1.5, 4.6, 27.42], [-0.0, 2.71, 27.07], [-0.0, 3.85, 25.68], [1.5, 1.95, 25.37], [1.5, 4.42, 25.01], [-0.0, 1.18, 23.63], [-0.0, 3.64, 23.34], [1.5, 1.77, 22.97], [1.5, 2.9, 21.58], [-0.0, 1.11, 21.22], [-0.0, 3.48, 21.07], [1.5, 7.3, 31.88], [-0.0, 5.5, 31.48], [-0.0, 7.95, 31.51], [-0.0, 9.08, 29.83], [1.5, 7.23, 29.49], [1.5, 9.67, 29.15], [-0.0, 6.49, 27.76], [-0.0, 8.94, 27.42], [1.5, 7.04, 27.07], [1.5, 8.18, 25.68], [-0.0, 6.29, 25.33], [-0.0, 8.73, 24.95], [1.5, 5.55, 23.61], [1.5, 7.97, 23.16], [-0.0, 6.13, 22.9], [-0.0, 7.21, 21.23], [1.5, 5.26, 21.27], [1.5, 7.8, 20.6], [-0.0, 11.64, 31.88], [1.5, 9.84, 31.48], [1.5, 12.29, 31.51], [-0.0, 0.4, 29.83], [-0.0, 11.57, 29.49], [1.5, 0.99, 29.15], [1.5, 10.83, 27.76], [-0.0, 0.26, 27.42], [-0.0, 11.38, 27.07], [-0.0, 12.52, 25.68], [1.5, 10.63, 25.32], [-0.0, 0.05, 24.98], [-0.0, 9.88, 23.58], [-0.0, 12.32, 23.19], [1.5, 10.48, 22.89], [1.5, 11.61, 21.41], [-0.0, 9.76, 21.24], [-0.0, 12.2, 20.63]], "relaxed_positions_A": [[-1.5, 13.01, 6.53], [0.0, 1.73, 6.52], [1.51, 0.87, 8.1], [0.0, 1.73, 9.68], [1.5, 0.86, 10.33], [0.0, 1.74, 11.89], [0.0, 0.0, 13.49], [1.5, 0.87, 13.49], [-0.0, 1.74, 15.07], [1.5, 0.87, 16.68], [0.0, 1.76, 17.32], [1.51, 0.85, 18.82], [1.5, 2.6, 6.53], [1.5, 4.34, 6.52], [0.0, 3.47, 8.1], [1.5, 4.34, 9.68], [0.0, 3.47, 10.33], [1.5, 4.34, 11.89], [1.5, 2.6, 13.49], [0.0, 3.47, 13.49], [1.5, 4.33, 15.06], [0.0, 3.48, 16.68], [1.5, 4.35, 17.32], [0.0, 3.52, 18.87], [0.0, 5.2, 6.53], [0.0, 6.94, 6.52], [1.51, 6.08, 8.1], [0.0, 6.94, 9.68], [1.5, 6.07, 10.33], [0.0, 6.94, 11.89], [0.0, 5.21, 13.49], [1.5, 6.07, 13.49], [-0.0, 6.95, 15.04], [1.5, 6.06, 16.62], [-0.0, 6.91, 17.24], [1.5, 6.19, 18.75], [1.5, 7.81, 6.53], [1.5, 9.54, 6.52], [0.0, 8.68, 8.1], [1.5, 9.54, 9.68], [0.0, 8.67, 10.33], [1.5, 9.54, 11.89], [1.5, 7.81, 13.49], [0.0, 8.68, 13.49], [1.5, 9.56, 15.1], [-0.0, 8.7, 16.65], [1.5, 9.54, 17.35], [0.0, 8.56, 18.82], [0.0, 10.41, 6.53], [0.0, 12.15, 6.52], [1.51, 11.28, 8.1], [0.0, 12.15, 9.68], [1.5, 11.28, 10.33], [0.0, 12.15, 11.89], [0.0, 10.41, 13.49], [1.5, 11.28, 13.49], [0.0, 12.13, 15.12], [1.5, 11.27, 16.74], [0.0, 12.14, 17.37], [1.5, 11.28, 19.01], [0.01, 2.92, 31.89], [1.51, 1.12, 31.48], [1.51, 3.57, 31.51], [1.51, 4.7, 29.84], [0.01, 2.85, 29.5], [0.0, 5.29, 29.16], [1.51, 2.11, 27.77], [1.51, 4.56, 27.42], [0.0, 2.66, 27.08], [0.01, 3.8, 25.68], [1.51, 1.9, 25.38], [1.5, 4.38, 25.01], [0.01, 1.17, 23.65], [0.01, 3.6, 23.34], [1.51, 1.72, 22.96], [1.51, 2.85, 21.55], [0.0, 1.06, 21.24], [0.0, 3.44, 21.06], [1.51, 7.26, 31.89], [0.01, 5.46, 31.48], [0.01, 7.91, 31.51], [0.01, 9.04, 29.84], [1.51, 7.18, 29.5], [1.51, 9.63, 29.16], [0.0, 6.45, 27.77], [0.0, 8.9, 27.42], [1.51, 7.0, 27.08], [1.51, 8.14, 25.68], [0.0, 6.26, 25.34], [0.0, 8.69, 24.95], [1.51, 5.52, 23.6], [1.51, 7.92, 23.15], [0.0, 6.08, 22.87], [0.01, 7.2, 21.24], [1.51, 5.2, 21.26], [1.51, 7.81, 20.61], [0.01, 11.59, 31.89], [1.51, 9.8, 31.48], [1.51, 12.25, 31.51], [0.01, 0.36, 29.84], [0.01, 11.52, 29.5], [1.51, 0.95, 29.16], [1.51, 10.78, 27.77], [0.0, 0.22, 27.42], [0.0, 11.34, 27.08], [0.01, 12.48, 25.68], [1.51, 10.59, 25.34], [0.0, 0.01, 24.99], [0.0, 9.84, 23.59], [0.01, 12.29, 23.22], [1.51, 10.43, 22.89], [1.51, 11.61, 21.43], [0.0, 9.74, 21.24], [0.0, 12.19, 20.63]], "largest_force_eV_per_A": 0.076}, "run_times": ["structure search with the learned potential PET-MAD and D3 (114 atoms): 146 s on 16 vCPUs (AMD EPYC).", "r²SCAN+rVV10 relaxation of a slab in our DFT code, 3 runs (54 to 114 atoms): 68 to 224 s each on 16 vCPUs (AMD EPYC, Intel Xeon).", "r²SCAN+rVV10 single point of a slab in our DFT code, 3 runs (54 to 114 atoms): 45 to 209 s each on 16 vCPUs (AMD EPYC, Intel Xeon)."]}